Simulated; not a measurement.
{"formula": "Sb2O2BrCl", "space_group": "P4mm", "property": "effective masses", "method": {"name": "r²SCAN+rVV10 without spin–orbit coupling or phonons, as the bare bands' conductivity masses, averaged over each edge's carriers at 300 K", "program": "The DFT code and BoltzTraP2 26.3.1", "known_error": "In our tests against HSE06 with spin–orbit coupling, r²SCAN's mean masses were 8% off for the electrons of 12 semiconductors and 13% off for the holes of nine, which were mostly too light."}, "notes": ["A carrier's mass is the harmonic mean over directions.", "The distance to the next band is the least at one k-point, among the states within 0.1 eV of the edge.", "Spin–orbit coupling on its heavy atoms can change the masses markedly.", "Coordinates of k are in the reciprocal axes of the conventional cell.", "The remaining notes are on the crystal's structure and ground state.", "The gap in r²SCAN+rVV10 is typically 20 to 30% too narrow, by our tests."], "values": {"electron_mass_mₑ": 0.37, "electron_masses_by_direction_mₑ": {"in the ab plane": 0.28, "along c": 0.99}, "electron_density_of_states_mass_mₑ": 0.42, "effective_density_of_conduction_states_at_300_K_per_cm3": 6.9e+18, "conduction_bottom_at": "Z", "distance_to_the_next_conduction_band_eV": 0.37, "hole_mass_mₑ": 0.92, "hole_masses_by_direction_mₑ": {"in the ab plane": 0.65, "along c": 6.0}, "hole_density_of_states_mass_mₑ": 3.0, "effective_density_of_valence_states_at_300_K_per_cm3": 1.3e+20, "valence_top_at": "near k = (0.39, 0, 0.5)", "distance_to_the_next_valence_band_eV": 0.14}, "structure": {"cell": {"a": 3.783, "c": 7.855}, "sites": [["Sb", "1a", 0, 0, 0], ["Sb", "1b", 0.5, 0.5, 0.3089], ["O", "2c", 0.5, 0, 0.1543], ["Br", "1a", 0, 0, 0.5069], ["Cl", "1b", 0.5, 0.5, 0.83]], "relaxed_in": "r²SCAN+rVV10", "starting_structure": "a calculated one from the Open Quantum Materials Database"}, "ground_state": {"method": "r²SCAN+rVV10", "program": "dft", "energy_above_hull_meV_per_atom": 31, "magnetic_order": "none"}, "run_times": {"this_property": ["r²SCAN+rVV10 single point with band energies, 3 runs (6 atoms, 72 k-points): from 6 s (bands at 1 k-point) to 13 s (bands at 98 k-points) on 4 vCPUs (Intel Xeon), summing to 27 s.", "r²SCAN+rVV10 single point with band energies, 4 runs (6 atoms, 72 k-points): from 7 s (bands at 254 k-points) to 12 s (bands at 320 k-points) on 16 vCPUs (Intel Xeon), summing to 36 s.", "BoltzTraP2, band interpolation and Boltzmann transport (6 atoms, 4 bands, 633 irreducible k-points): 24 s on 4 vCPUs (AMD EPYC).", "Together these used 13 vCPU-minutes."]}}